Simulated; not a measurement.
{"series": "Capture at the levels of Al_Si–B_Si in α-quartz SiO₂", "what_changes": "the charge", "about": "These values are gathered from the members' own records, and the series may have further members that aren't given here. A pair of members is compared in the methods that have both. The methods disagree on it if two put it in opposite orders, each by more than any stated margin, and it's otherwise too close to tell if one is within that margin. Signs are counted likewise. A percentage is null where the mean size is within the margin. Agreement between methods doesn't show that they're right.", "quantities": [{"quantity": "the level above the valence band, in eV", "methods_and_checks": ["DFT, in supercells of 120 to 224 sites, with the screened hybrid HSE06, r²SCAN with 1/ε∞ of exact exchange (DD-r²SCAN), the middle-range hybrid HISS and plain r²SCAN. Each has its own band edges and its own curves, along the line between the two charges' minima. A small v is a vacancy. HSE06's levels passed their lab check, missing 55 measured ones, mostly in Si, Ge and GaN, by 0.13 eV on average (10% of the gap), while HISS's and r²SCAN's failed it. HSE06's differences within a host missed by 0.14 eV, nearly their own mean size, its only three in oxides were about 0.4 eV too shallow, and no gate oxide or silicon nitride was checked."], "members": [{"member": "(+1/0)", "note": "Its own record has further notes. In Al_Si–B_Si(+1), Al has left its site. In Al_Si–B_Si(0), Al has left its site. Its +1 is a form that was reached from a neighbouring charge, 0.70 eV (9% of the gap) under the search's, and other members may have such a form uncounted. The search for starts, in HSE06 or r²SCAN, met a state well under its own lowest Al_Si–B_Si(+1), at this charge or another, in which the host had rearranged further or another defect had formed. That state wasn't taken as a start.", "HSE06": 0.9, "DD-r²SCAN": 2.49, "HISS": 1.45, "r²SCAN": 0.13}, {"member": "(-1/-2)", "note": "Its own record has further notes.", "HSE06": 3.63, "DD-r²SCAN": 5.53, "HISS": 4.34, "r²SCAN": 2.81}], "agreement": {"margin": 0.03, "all methods": {"on_each_member's_sign": {"disagree": 0}, "on_each_pair's_order": {"disagree": 0}}, "DD-r²SCAN against HSE06": {"on_each_member's_sign": {"disagree": 0}, "on_each_pair's_order": {"disagree": 0}, "mean_difference": 1.75, "mean_absolute_difference_as_percent_of_the_mean_size": 77.0, "mean_absolute_difference_in_changes_between_members_as_percent_of_their_mean_size": 11.4}, "HISS against HSE06": {"on_each_member's_sign": {"disagree": 0}, "on_each_pair's_order": {"disagree": 0}, "mean_difference": 0.63, "mean_absolute_difference_as_percent_of_the_mean_size": 27.8, "mean_absolute_difference_in_changes_between_members_as_percent_of_their_mean_size": 5.9}, "r²SCAN against HSE06": {"on_each_member's_sign": {"disagree": 0}, "on_each_pair's_order": {"disagree": 0}, "mean_difference": -0.795, "mean_absolute_difference_as_percent_of_the_mean_size": 35.1, "mean_absolute_difference_in_changes_between_members_as_percent_of_their_mean_size": 1.8}}}, {"quantity": "the mean of the two charges' relaxation energies, in eV", "methods_and_checks": ["DFT, in supercells of 120 to 224 sites, with the screened hybrid HSE06, r²SCAN with 1/ε∞ of exact exchange (DD-r²SCAN), the middle-range hybrid HISS and plain r²SCAN. Each has its own band edges and its own curves, along the line between the two charges' minima. A small v is a vacancy. These missed their lab check: 20 in HSE06, mostly in GaN, were too large by 0.17 eV on average (53% of their mean), as an offset and not a factor, though changes within a host were good to 28%."], "members": [{"member": "(+1/0)", "note": "Its own record has further notes. In Al_Si–B_Si(+1), Al has left its site. In Al_Si–B_Si(0), Al has left its site. Its +1 is a form that was reached from a neighbouring charge, 0.70 eV (9% of the gap) under the search's, and other members may have such a form uncounted. HSE06's and r²SCAN's rest on an extended curve.", "HSE06": 1.59, "DD-r²SCAN": 1.89, "HISS": 1.81}, {"member": "(-1/-2)", "note": "Its own record has further notes.", "HSE06": 1.37, "DD-r²SCAN": 1.66, "HISS": 1.6, "r²SCAN": 1.12}]}, {"quantity": "the classical barrier to capturing a hole, in eV, where the level is in the gap and the curves give one under 2.5", "methods_and_checks": ["DFT, in supercells of 120 to 224 sites, with the screened hybrid HSE06, r²SCAN with 1/ε∞ of exact exchange (DD-r²SCAN), the middle-range hybrid HISS and plain r²SCAN. Each has its own band edges and its own curves, along the line between the two charges' minima. A small v is a vacancy. These missed their lab check: half of 16 in HSE06 were 0.12 to 2.3 eV where the measured activation energy is under 0.09, so a high one doesn't show that the real capture is slow."], "members": [{"member": "(+1/0)", "note": "Its own record has further notes. In Al_Si–B_Si(+1), Al has left its site. In Al_Si–B_Si(0), Al has left its site. Its +1 is a form that was reached from a neighbouring charge, 0.70 eV (9% of the gap) under the search's, and other members may have such a form uncounted. HSE06's, DD-r²SCAN's, HISS's and r²SCAN's rest on an extended curve.", "HSE06": 0.05, "DD-r²SCAN": 0.08, "HISS": 0.01}, {"member": "(-1/-2)", "note": "Its own record has further notes. HSE06's, HISS's and r²SCAN's rest on an extended curve."}]}]}